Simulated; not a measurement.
{"formula": "Na3MgIn3Br8", "space_group": "R-3m", "property": "Bader charges", "method": {"name": "r²SCAN+rVV10, with Bader's analysis of the density", "program": "our DFT code", "known_error": "In our tests on over 100 crystals, our DFT code's and VASP's mean charges of an element differed by 0.01 e in the median, and by about 0.3 e at most, in perchlorates, where our DFT code's match a calculation with all the electrons."}, "notes": ["A Bader charge is not an oxidation state: in a salt it's usually smaller, and in an alloy it also counts how the atoms share the space.", "Our own script averages the atoms' charges, and gives any maximum of the density on a bond between two like atoms of a non-metal or metalloid to those atoms.", "The remaining notes are on the crystal's structure and ground state.", "The gap of a halide in r²SCAN+rVV10 is typically 25 to 35% too narrow, by our tests."], "structure": {"cell": {"a": 8.378, "c": 23.089}, "sites": [["Na", "9d", 0.5, 0, 0.5], ["Mg", "3b", 0, 0, 0.5], ["In", "9e", 0.5, 0, 0], ["Br", "6c", 0, 0, 0.238], ["Br", "18h", 0.1538, 0.8462, 0.5667]], "relaxed_in": "r²SCAN+rVV10", "starting_structure": "a calculated one from the Alexandria database"}, "values": {"mean_charges_e": {"Na": 0.87, "Mg": 1.72, "In": 0.73, "Br": -0.81}, "mean_basin_volumes_Å3": {"Na": 9.5, "Mg": 6.1, "In": 31.5, "Br": 39.9}}, "ground_state": {"method": "r²SCAN+rVV10", "program": "our DFT code", "energy_above_hull_meV_per_atom": 51, "magnetic_order": "none"}, "notes_on_the_results": {"notes": ["The basins leave out 4% of the cell, where the density is under 0.001 electrons per bohr³."]}, "run_times": {"this_property": ["Our DFT code, r²SCAN+rVV10 single point with Bader charges (15 atoms, 108 k-points): 68 s on 4 vCPUs (Intel Xeon)."]}}